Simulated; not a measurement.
{"formula": "NiSiF6", "space_group": "R-3", "property": "lattice thermal conductivity", "of": {"temperature_K": 600}, "method": {"name": "the phonons' Boltzmann equation with three-phonon, four-phonon and isotope scattering but none by spins, and wave-like tunnelling between branches, on forces from r²SCAN+U", "program": "The DFT code, phono3py 4.13 and FourPhonon 1.3, with our own scripts for the force constants", "known_error": "In our test of r²SCAN near 300 K on 44 crystals that are bonded in three dimensions, it lay typically 13% above single crystals' measured values and 50% above polycrystals', and one in ten was off by a factor of 2. None of those was a metal or a magnet, or held hydrogen."}, "notes": ["The crystal is taken as perfectly ordered, and any mixing of its elements on one kind of site, as in a solid solution, would usually lower the conductivity, and greatly if their masses differ widely.", "The conductivity is a mean over directions, for the perfect lattice as it is at 0 K, whether or not that survives to this temperature.", "The force constants were fitted to the forces in 170 randomly displaced supercells, with Born charges found by perturbation theory with PBEsol+U, on the crystal as relaxed in that, with a U of 6.2 eV on Ni.", "The forces are those of the ferromagnetic state that was calculated, at 0 K. Heat that the spins carry is left out, and so is their scattering of phonons. That scattering would lower the lattice's part, above all where the spins are disordered. In our test at 300 K, MnF₂, MnO and MnTe, and NiO and Fe₂O₃ with a U, came out at 0.7 to 1.4 times their measured conductivities, but Cr₂O₃ at 3.4 times.", "The strongest bonds set the cubic forces' share, which says little of a loosely held atom.", "The carriers' medians are weighted by the heat that each mode carries, and that of the free path needn't be the product of the other two. These medians follow whichever modes still carry the heat, so more scattering can raise them.", "Branches are counted from the lowest at each wavevector.", "The phonons' mesh has 1,089 wavevectors, and a listed mode's share of the heat is that of all its equivalent wavevectors together. The modes nearest Γ also stand for the longer waves that the mesh misses, so their shares, and those of the lowest frequencies, depend on the mesh. The four-phonon rates are sampled at random, so the lifetime and share of a mode that is scattered mostly that way can be far off.", "Tunnelling between branches is in the conductivity, and is left out of the shares of the heat and of the medians.", "The heat capacity and the diffusivity too are the vibrations' alone.", "Wavevectors q are in the reciprocal axes of the conventional cell.", "The remaining notes are on the crystal's structure and ground state.", "In our tests on five chlorides and bromides, the gap in r²SCAN with a U was up to 1.5 eV too narrow. We have tested no fluoride, whose gap may be several eV too narrow.", "r²SCAN+U can choose the wrong magnetic order, or give one to a crystal that really has none."], "caution": "The crystal's structure or ground state is in some doubt; see the notes after the results.", "structure": {"cell": {"a": 4.828, "c": 12.817}, "sites": [["Ni", "3a", 0, 0, 0], ["Si", "3b", 0, 0, 0.5], ["F", "18f", 0.0329, 0.397, 0.2428]], "relaxed_in": "r²SCAN+U (U = 2.4 eV on Ni)", "starting_structure": "a calculated one from the Alexandria database"}, "values": {"conductivity_W_per_m_K": 4.4, "conductivity_by_axis_W_per_m_K": {"a": 4.0, "b": 4.0, "c": 5.3}, "isotopically_pure_conductivity_W_per_m_K": 4.5, "conductivity_in_100_nm_grains_W_per_m_K": 3.7, "conductivity_by_axis_within_one_100_nm_grain_W_per_m_K": {"a": 3.3, "b": 3.3, "c": 4.3}, "frequency_below_which_heat_is_carried_in_100_nm_grains_cm-1": {"50%": 82, "90%": 235}, "percent_of_heat_by_the_lowest_three_branches_in_100_nm_grains": 84, "lattice_thermal_diffusivity_mm2_per_s": 1.3, "isochoric_heat_capacity_MJ_per_m3_K": 3.53, "heat_carriers": {"median_free_path_nm": 16, "median_speed_km_per_s": 3.6, "median_lifetime_ps": 3.9, "percent_of_heat_capacity_that_carries_half_the_heat": 1.2}, "frequency_below_which_heat_is_carried_cm-1": {"50%": 72, "90%": 179}, "percent_of_heat_by_frequency_cm-1": {"0 to 50": 28, "50 to 100": 47, "100 to 150": 12, "150 to 200": 4, "200 to 250": 1, "250 to 300": 1, "300 to 350": 0, "350 to 400": 1, "400 to 450": 0, "450 to 500": 1, "over 500": 5}, "percent_of_heat_by_branch": {"1": 41, "2": 31, "3": 14, "4": 1, "5": 2, "6": 1, "7 to 24": 9}, "modes_that_carry_the_most_heat": [{"branch": 1, "at": "q = (1/11, 0, 0)", "equivalent_wavevectors": 6, "frequency_cm-1": 22, "speed_km_per_s": 4.4, "lifetime_ps": 28, "percent_of_heat": 5.8}, {"branch": 2, "at": "q = (1/11, 0, 0)", "equivalent_wavevectors": 6, "frequency_cm-1": 29, "speed_km_per_s": 5.6, "lifetime_ps": 12, "percent_of_heat": 3.9}, {"branch": 2, "at": "q = (0, 1/11, 1/3)", "equivalent_wavevectors": 6, "frequency_cm-1": 38, "speed_km_per_s": 4.5, "lifetime_ps": 11, "percent_of_heat": 2.5}, {"branch": 3, "at": "q = (1/11, 0, 0)", "equivalent_wavevectors": 6, "frequency_cm-1": 39, "speed_km_per_s": 6.2, "lifetime_ps": 5.9, "percent_of_heat": 2.4}, {"branch": 1, "at": "q = (1/11, 0, 1/3)", "equivalent_wavevectors": 6, "frequency_cm-1": 30, "speed_km_per_s": 2.7, "lifetime_ps": 24, "percent_of_heat": 1.8}, {"branch": 3, "at": "q = (0, 0, 1/3)", "equivalent_wavevectors": 2, "frequency_cm-1": 50, "speed_km_per_s": 5.6, "lifetime_ps": 11, "percent_of_heat": 1.7}, {"branch": 1, "at": "q = (0, 1/11, 1/3)", "equivalent_wavevectors": 6, "frequency_cm-1": 30, "speed_km_per_s": 3.0, "lifetime_ps": 17, "percent_of_heat": 1.7}, {"branch": 1, "at": "q = (1/11, 1/11, 0)", "equivalent_wavevectors": 6, "frequency_cm-1": 34, "speed_km_per_s": 3.2, "lifetime_ps": 18, "percent_of_heat": 1.6}], "heat_capacity_weighted_anharmonic_linewidth_percent_of_frequency": 3.8, "cubic_forces_at_classical_thermal_displacements_percent_of_harmonic": 20, "four_phonon_percent_of_heat_carrying_phonons_scattering": 19, "tunnelling_percent_of_conductivity": 9}, "ground_state": {"method": "r²SCAN+U", "program": "dft", "energy_above_hull_meV_per_atom": 0, "magnetic_order": "ferromagnetic", "kind_of_order_is_decided_in_this_method": false}, "notes_on_the_results": {"notes": ["The conductivity would be 23% higher without four-phonon scattering, and unchanged in the relaxation-time approximation.", "Our own correction for the longest sound waves, which phono3py's mesh samples poorly, gives 10% of the conductivity.", "The grains' walls are taken to scatter every phonon. The conductivity in grains includes 0.41 W/(m K) of tunnelling, which was calculated again with the walls' scattering added to the modes' widths. The values by axis within one grain include tunnelling.", "Tunnelling isn't calculated again for the mean values without four-phonon scattering and with one isotope of each element, but is held at 0.41 W/(m K).", "By the fitted force constants, the lowest optical mode at Γ is 144 cm⁻¹, with 100% of its kinetic energy on F; and the lowest mode of the waves that double the cell, at q = (0, 1/2, 1), is 98 cm⁻¹, moving the atoms mostly perpendicular to c, with 52% of its kinetic energy on F, 33% on Ni and 15% on Si. A mode can be low because its atoms are heavy, so these shares needn't show which atom is held most loosely.", "A separate calculation of its harmonic spectrum, by frozen waves, found no imaginary mode at its own wavevectors.", "The remaining notes are on the crystal's structure and ground state.", "The magnetic order is undecided, since the lowest states are too close to rank with confidence.", "The gap depends on the order: in r²SCAN+U and on the same k-points, another state, with opposed spins and no net moment, has a gap that is 0.18 eV wider."]}, "run_times": {"this_property": ["Drawing of randomly displaced supercells: 1 s on 4 vCPUs (AMD EPYC).", "r²SCAN+U single point, 76 runs (spin-polarised): from 8 s (40 atoms, 2×2×2 k-mesh) to 19 s (40 atoms, 16 k-points) on 16 vCPUs (AMD EPYC), summing to 15 min.", "r²SCAN+U single point, 98 runs (spin-polarised): from 9 s (24 atoms, 12 k-points) to 28 s (32 atoms, 12 k-points) on 4 vCPUs (AMD EPYC), summing to 31 min.", "PBEsol+U single point, 2 runs (8 atoms, spin-polarised): 6 s (100 k-points) and 8 s (432 k-points) on 4 vCPUs (AMD EPYC).", "PBEsol+U relaxation (8 atoms, 100 k-points, spin-polarised, 7 steps): 11 s on 4 vCPUs (AMD EPYC).", "PBEsol+U single point with band energies, 3 runs (8 atoms, 432 k-points, spin-polarised): from 16 s (bands at 24 k-points) to 20 s (bands at 145 k-points) on 4 vCPUs (AMD EPYC), summing to 52 s.", "PBEsol+U DFPT permittivity and Born charges with their ground state (8 atoms, 100 k-points, further k-points of its own for the field's response, spin-polarised): 18 s on 16 vCPUs (AMD EPYC).", "phono3py and FourPhonon, phonon Boltzmann transport with three-phonon scattering and randomly sampled four-phonon processes, after a fit of force constants to given forces (8 atoms, 1,089 three-phonon q-points): 3.4 min on 16 vCPUs (AMD EPYC).", "Together these used 7.1 vCPU-hours."]}}